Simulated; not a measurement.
{"formula": "BaBi3Fe3TiO12", "space_group": "R3", "property": "piezoelectric response", "method": {"name": "r²SCAN+U (U = 2.5 eV on Fe and 1.4 eV on Ti), from the Berry phases and stresses of strained cells, the Born charges and the vibrations at Γ, at 0 K, with those charges from Berry phases, and with the electronic permittivity in HSE06, in its magnetic order", "program": "dft", "known_error": "In our tests of r²SCAN on three crystals like wurtzite, d₃₃ was 2 to 20% from the measured one, and a soft crystal's coefficients, or those whose electrons' and atoms' parts largely cancel, can be much further off; none of those tests was on a magnet."}, "notes": ["Perturbation theory here doesn't take r²SCAN with spin, so the electronic permittivity, on which k² and g rest in part, is HSE06's. In our tests HSE06's electronic permittivity was 5% below the measured one in MnO, and 7 to 25% below PBEsol+U's in four oxides.", "The coefficients are the independent ones of one domain, in Voigt's notation, with x along a and y in the plane of a and b. e is for a held strain, and d for a free crystal. Both change sign in the inverted crystal.", "The values leave out spin–orbit coupling.", "The remaining notes are on the crystal's structure and ground state.", "In our tests on oxides, the gap in r²SCAN with a U missed measured ones by 0.5 eV on average, and was about as often too wide as too narrow.", "r²SCAN+U can choose the wrong magnetic order, or give one to a crystal that really has none."], "structure": {"cell": {"a": 5.623, "c": 27.9}, "sites": [["Ba", "3a", 0, 0, 0.0004], ["Bi", "3a", 0, 0, 0.2341], ["Bi", "3a", 0, 0, 0.4846], ["Bi", "3a", 0, 0, 0.7337], ["Fe", "3a", 0, 0, 0.1264], ["Fe", "3a", 0, 0, 0.3748], ["Fe", "3a", 0, 0, 0.877], ["Ti", "3a", 0, 0, 0.6197], ["O", "9b", 0.0037, 0.4444, 0.2555], ["O", "9b", 0.1135, 0.7621, 0.8428], ["O", "9b", 0.1238, 0.3475, 0.0918], ["O", "9b", 0.1543, 0.7997, 0.3422]], "relaxed_in": "r²SCAN+U (U = 2.5 eV on Fe and 1.4 eV on Ti)", "starting_structure": "a calculated one from the Materials Project"}, "values": {"largest_longitudinal_e_C_per_m2": 4.77, "largest_longitudinal_d_pC_per_N": 73.6, "largest_shear_d_pC_per_N": 146, "size_of_hydrostatic_d_pC_per_N": 28.7, "largest_longitudinal_g_mV_m_per_N": 105, "largest_thickness_coupling_k2_percent": 34.6, "largest_shear_thickness_coupling_k2_percent": 47.0, "largest_clamped_film_e31f_C_per_m2": 4.78, "largest_harvesting_figure_GPa": 27.9, "e_C_per_m2": {"e11": -0.17, "e14": 0.03, "e15": -3.35, "e22": 0.87, "e31": -2.4, "e33": -3.47}, "d_pC_per_N": {"d11": -3.0, "d14": -0.2, "d15": -133, "d22": 30.0, "d31": -4.8, "d33": -19.1}, "elastic_constants_GPa": {"C11": 237, "C12": 100, "C13": 40.2, "C33": 162, "C44": 36.3, "C14": -24.3, "C15": -1.8}}, "ground_state": {"method": "r²SCAN+U", "program": "dft", "energy_above_hull_meV_per_atom": 20, "magnetic_order": "antiferromagnetic"}, "notes_on_the_results": {"notes": ["The longitudinal e is largest in size along (x, y, z) = (0.00, −0.73, 0.68), at −4.77 C/m². Of that, +0.22 comes from the electrons with the atoms held, and −4.99 from the atoms' shifts.", "A plate's most nearly longitudinal thickness vibration has a coupling k² of up to 34.6%, with the plate's normal along (x, y, z) = (0.00, −0.63, 0.77). Along it, the static permittivity with the cell held is 35.4, and the stiffness against stretching is 131 GPa. A shear thickness vibration's k² is up to 47.0%, with the normal along (x, y, z) = (0.54, 0.84, 0.00). Its motion is along (x, y, z) = (0.52, −0.32, 0.79), with an e of 3.19 C/m² in size and a stiffness at zero field of 24.7 GPa. The static permittivity along that normal is 52.7.", "In a film that its substrate holds in the plane, the transverse coefficient e₃₁,f, which is the charge on its faces for a stretch in the plane, is up to 4.78 C/m² in size, with the film's normal along (x, y, z) = (0.04, 1.00, 0.00). With that normal, e₃₁,f is −4.78 C/m² for a stretch along (x, y, z) = (1.00, −0.04, 0.01), against −0.57 for one across that. Of the −4.78, +0.30 comes from the electrons with the atoms held, and −5.08 from the atoms' shifts. The harvesting figure e₃₁,f²/ε is up to 27.9 GPa, with the normal along (x, y, z) = (0.04, 1.00, 0.00), where the film's relative permittivity is 92.7.", "In size, the largest longitudinal d is 73.6 pC/N, along (x, y, z) = (0.00, −0.85, 0.52). The largest voltage coefficient g of a plate with electrodes on its faces, which is d over the free crystal's permittivity, both along its normal, is 105 mV m/N, along (x, y, z) = (0.00, −0.67, 0.74). The largest shear coefficient of any cut is 146 pC/N in size, with the field along a, and the shear in a plane that contains the field. The hydrostatic coefficient, which is the polarisation that an equal pressure on all sides gives, is 28.7 pC/N in size. For a field along the polar axis, in whichever sense gives the larger result, the least of the three principal strain coefficients is 4.8 pC/N, so the crystal swells in every direction.", "For comparison, the crystal was relaxed again and calculated wholly in PBEsol, with a U of 3.5 eV on Fe. Its volume there is 2.0% smaller. Its gap on the k-mesh is then 1.99 eV. That gives a largest longitudinal e of 4.30 C/m² and d of 48.0 pC/N. That relaxation, and any run in PBEsol with phonons or Berry phases, count in this record's times, but not in its values."]}, "run_times": {"this_property": ["r²SCAN+U finite-difference Γ-point phonons with their ground state (40 atoms, 49 k-points, spin-polarised): 25 min on 16 vCPUs (AMD EPYC).", "r²SCAN+U single point with Berry-phase polarisation, 46 runs (40 atoms, 5×5×5 k-mesh, spin-polarised): 34 s to 4.5 min each on 16 vCPUs, summing to 1.9 h.", "HSE06 single point (40 atoms, 16 k-points, spin-polarised): 82 s on 16 vCPUs (AMD EPYC).", "HSE06 DFPT permittivity and Born charges with their ground state (40 atoms, 16 k-points, further k-points of its own for the field's response, spin-polarised): 18 min on 32 vCPUs (AMD EPYC).", "PBEsol+U single point, 2 runs (40 atoms, spin-polarised): 11 s (16 k-points) and 42 s (98 k-points) on 4 vCPUs (Intel Xeon 6975P-C).", "PBEsol+U relaxation (40 atoms, 16 k-points, spin-polarised, 8 steps): 70 s on 4 vCPUs (Intel Xeon Platinum 8488C).", "PBEsol+U single point with band energies (40 atoms, 98 k-points, bands at 45 k-points, spin-polarised): 2.2 min on 4 vCPUs (Intel Xeon 6975P-C).", "PBEsol+U single point with band energies (40 atoms, 98 k-points, bands at 26 k-points, spin-polarised): 31 s on 16 vCPUs (AMD EPYC).", "PBEsol+U DFPT Γ-point phonons, permittivity and Born charges with their ground state (40 atoms, 49 k-points, further k-points of its own for the field's response, spin-polarised): 7.8 min on 16 vCPUs (AMD EPYC).", "PBEsol+U single point with Berry-phase polarisation, 5 runs (40 atoms, 6×6×6 k-mesh, spin-polarised): 55 s to 2.5 min each on 16 vCPUs, summing to 10 min.", "Together these used 52 vCPU-hours."]}}